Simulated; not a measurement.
{"formula": "HfGeVO6", "space_group": "P4_2nm", "property": "band gap and magnetic moments under pressure", "method": {"name": "r²SCAN+U (U = 1 eV on V), from cells of slightly less and more volume with the shape and atoms relaxed, at 0 K", "program": "dft", "known_error": "In our tests of r²SCAN on nine mostly stiff crystals without moments, the gap's dE/d ln V was on average 1.0 eV from the measured one and its dE/dP 7 meV per GPa, though a soft crystal's error per GPa can be many times that, and those tests say nothing of a magnet's slopes."}, "notes": ["The slopes leave out spin–orbit coupling, which can change them.", "The remaining notes are on the crystal's structure and ground state.", "r²SCAN+U can choose the wrong magnetic order, or give one to a crystal that really has none.", "A U can give moments to a compound with one d electron that really has none, as it does the metal SrVO₃, and VO₂, whose ions really pair."], "caution": "Some of these results are doubtful; see the notes after them.", "structure": {"cell": {"a": 4.573, "c": 9.066}, "sites": [["Hf", "2a", 0, 0, 0], ["Ge", "2a", 0, 0, 0.3372], ["V", "2a", 0, 0, 0.6683], ["O", "4c", 0.1827, 0.1827, 0.501], ["O", "4c", 0.2044, 0.2044, 0.1824], ["O", "4c", 0.2083, 0.2083, 0.8316]], "relaxed_in": "r²SCAN+U (U = 1 eV on V)", "starting_structure": "a calculated one from the Alexandria database"}, "values": {"gap_slope_with_pressure_meV_per_GPa": 1.5, "gap_slope_with_log_volume_eV": -0.36, "least_direct_gap_slope_with_log_volume_eV": -0.35, "log_moment_slope_with_log_volume": 0.55, "hydrostatic_bulk_modulus_GPa": 244}, "ground_state": {"method": "r²SCAN+U", "program": "dft", "energy_above_hull_meV_per_atom": 75, "band_gap_eV": 1.65, "band_gap_with_spin_orbit_eV": 1.64, "magnetic_order": "antiferromagnetic"}, "notes_on_the_results": {"notes": ["With 2% less and more volume (steps of 0.02 in ln V), and the shape and atoms relaxed, in the same magnetic order, the pressure changes by +5.11 and −4.65 GPa, which is a bulk modulus of 244 GPa. Each 1% of volume changes a by 0.38% and c by 0.25%.", "The r²SCAN+U gap changes by +6 meV when squeezed and by −8 meV when stretched, so dE/d ln V is −0.36 eV and dE/dP is 1.5 meV per GPa.", "The least direct gap changes by +6 meV when squeezed and by −8 meV when stretched, so its dE/d ln V is −0.35 eV and its dE/dP is 1.4 meV per GPa.", "The integral of the spin density's size, which is 0.14 μB per atom, changes by −1.06% when squeezed and by +1.14% when stretched, so d ln m/d ln V is 0.55.", "A slope of under 1 eV in the volume is within the method's error, so even its sign is unsure."]}, "run_times": {"this_property": ["r²SCAN+U relaxation in a fixed cell, 5 runs (18 atoms, 192 k-points, spin-polarised): from 26 s (1 step) to 57 s (5 steps) on 16 vCPUs (AMD EPYC), summing to 3.2 min.", "r²SCAN+U single point with band energies, 3 runs (18 atoms, 192 k-points, bands at 42 k-points, spin-polarised): 23 to 27 s each on 16 vCPUs (AMD EPYC), summing to 76 s.", "Together these used 72 vCPU-minutes."]}}